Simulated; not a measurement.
{"formula": "Ga2SnGeS6", "space_group": "Fdd2", "property": "relaxed structure and ground state", "method": {"name": "PBEsol", "program": "dft", "in_general": "The crystal is relaxed with density functional theory in a plane-wave PAW code, using PBEsol, a GGA functional, with spin. DFT starts from a learned potential's guess (PET-MAD or PET-OMat) where that lies near the starting structure, and from the starting structure too where the guess goes far. A few collinear magnetic orders are tried wherever a moment survives, and the relaxation keeps the starting symmetry unless such an order lowers it. All this is at 0 K, for perfectly ordered crystals, without zero-point energy, spin–orbit coupling, a Hubbard U or long-range dispersion forces."}, "structure": {"cell": {"a": 7.176, "b": 44.608, "c": 11.717}, "sites": [["Ga", "16b", 0.0111, 0.184, 0], ["Ga", "16b", 0.0279, 0.134, 0.2293], ["Sn", "16b", 0.04, 0.3264, 0.0982], ["Ge", "8a", 0, 0, 0.312], ["Ge", "8a", 0, 0, 0.8008], ["S", "16b", -0.0035, 0.0408, 0.2042], ["S", "16b", 0.0141, 0.3706, 0.9213], ["S", "16b", -0.0012, 0.1433, 0.8908], ["S", "16b", 0.0079, 0.2551, 0.1756], ["S", "16b", 0.0191, 0.0396, 0.6845], ["S", "16b", 0.0939, 0.1821, 0.1857]], "relaxed_in": "PBEsol", "starting_structure": "a calculated one from the Materials Project", "before_relaxation": {"space_group": "Fdd2", "cell": {"a": 7.259, "b": 45.747, "c": 12.06}, "sites": [["Ga", "16b", 0.0099, 0.183, 0], ["Ga", "16b", 0.0344, 0.1339, 0.2278], ["Sn", "16b", 0.0325, 0.3236, 0.0823], ["Ge", "8a", 0, 0, 0.3041], ["Ge", "8a", 0, 0, 0.7956], ["S", "16b", 0.0023, 0.0402, 0.2004], ["S", "16b", 0.0024, 0.3684, 0.9187], ["S", "16b", 0.0046, 0.1435, 0.8942], ["S", "16b", 0.0065, 0.2548, 0.1655], ["S", "16b", 0.0135, 0.0392, 0.6837], ["S", "16b", 0.0911, 0.1813, 0.1804]]}}, "values": {"volume_Å3_per_atom": 23.44, "density_g_per_cm3": 3.71, "formation_energy_eV_per_atom": -0.509, "band_gap_eV": 1.17, "least_direct_gap_eV": 1.21, "magnetic_order": "none"}, "notes_on_the_results": {"notes": ["Relaxed Ga₂SnGeS₆: space group Fdd2, 40 atoms in the primitive cell, 23.44 Å³ per atom, 3.71 g/cm³", "Neighbours: Ga1 and Ga2 have 4 S at 2.22 to 2.32 Å [GaS₄ tetrahedron, angles 97 to 122°]. Sn has 7 S at 2.85 to 3.38 Å [1 more S at 3.69 Å]. Ge1 and Ge2 have 4 S at 2.21 to 2.29 Å [GeS₄ tetrahedron, angles 100 to 121°]. S1 and S5 have 1 Ge at 2.21 to 2.24 Å, 1 Ga at 2.27 to 2.32 Å (Ge–S–Ga 99 to 105°) and 1 Sn at 2.87 to 3.10 Å. S2 has 2 Ga at 2.28 Å (101° apart) and 2 Sn at 2.87 and 3.20 Å. S3 has 2 Ga at 2.22 and 2.25 Å (102° apart) and 1 Sn at 3.38 Å. S4 has 2 Ge at 2.28 and 2.29 Å (103° apart) and 1 Sn at 3.32 Å. S6 has 2 Ga at 2.25 and 2.26 Å (101° apart) and 1 Sn at 2.85 Å. The shortest Ga–Sn distance is 3.45 Å, Ga–Ge 3.46 Å, Ga–Ga 3.47 Å, Ge–Ge 3.59 Å and Sn–Ge 3.77 Å.", "DFT ends in this structure both from the starting structure and from a learned potential's guess.", "Formation energy: −0.509 eV per atom, from α-Ga (space group Cmce), white Sn (space group I4_1/amd; PBEsol puts this form 26 meV per atom lower than grey Sn), Ge (space group Fd-3m) and orthorhombic S₈ (space group Fddd).", "Magnetism: no moments survive from a start with parallel spins.", "Band gap (PBEsol): 1.17 eV, indirect, from a point near k = (0.29, 0, 0) to Γ. At their nearest, the two edges' k-points lie 0.25 Å⁻¹ apart. The least direct gap is 1.21 eV, at Γ. Here k is in the reciprocal axes of the conventional cell."]}, "run_times": {"this_calculation": ["The learned potential PET-MAD, first guess at the structure, which DFT may not use (40 atoms): 12 s on 4 vCPUs (Intel Xeon).", "PBEsol single point, 2 runs (40 atoms, 15 k-points, spin-polarised): 2.2 to 2.3 min each on 4 vCPUs (Intel Xeon).", "PBEsol single point (40 atoms, 45 k-points): 35 s on 16 vCPUs (Intel Xeon).", "PBEsol relaxation, 2 runs (40 atoms, 15 k-points, 8 steps): 23 to 47 s each on 16 vCPUs.", "PBEsol single point with band energies, 3 runs (40 atoms, 15 k-points): from 12 s (bands at 7 k-points) to 27 s (bands at 37 k-points) on 16 vCPUs (AMD EPYC), summing to 56 s.", "Together these used 62 vCPU-minutes."]}}